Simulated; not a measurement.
{"formula": "Ni2Pt7", "space_group": "P-31m", "property": "surface energy and work function", "of": {"face": "(0 0 0 1)", "termination": "3 Pt, with Ni2Pt at 2.14 Å beneath it as cut"}, "method": {"name": "r²SCAN on a slab", "program": "dft", "known_error": "In our r²SCAN tests on four faces of Fe and Ni, work functions were 0.25 to 1.0 eV too low, and Fe's mean surface energy matched measurement; other magnets' are untested."}, "notes": ["The slab was started in the crystal's magnetic order, and no other was tried at the face.", "The surface stress is rough: in our test on one face of a metal, it went from 0.8 to 1.9 N/m with the mesh and the thickness.", "The moments are sizes, for each element's outermost atoms, however deep those lie. Each is within a sphere whose radius is about 0.4 of its atom's shortest bond, so a change in that bond at the face changes the value by that alone.", "The cut breaks 45.8 Pt–Pt (2.83 to 2.87 Å) bonds per nm², for the two new faces together.", "The slab is bare and stoichiometric. A learned potential (PET-OMat) chose its cut and starting positions, from which r²SCAN relaxed it. A reconstruction may have been missed, and no other thickness was tried.", "The values leave out spin–orbit coupling.", "The remaining notes are on the crystal's structure and ground state.", "r²SCAN can give a metal moments that are too large, or that the real one lacks, and can choose the wrong order."], "values": {"surface_energy_J_per_m2": 1.31, "work_function_eV": 5.27, "tensile_surface_stress_averaged_over_directions_N_per_m": 3.0, "outer_atoms_move_out_from_slab_middle_A": {"Pt": -0.03}, "moment_within_spheres_of_topmost_atoms_μB": {"Ni": 1.29}, "their_moment_within_spheres_in_the_crystal_μB": {"Ni": 1.25}}, "structure": {"cell": {"a": 4.765, "c": 6.664}, "sites": [["Ni", "2c", "1/3", "2/3", 0], ["Pt", "1a", 0, 0, 0], ["Pt", "6k", 0.3385, 0, 0.3215]], "relaxed_in": "r²SCAN", "starting_structure": "a calculated one from the Alexandria database", "slab": {"atoms": 18, "thickness_A": 13.3, "surface_cell": {"a": 4.77, "b": 4.77, "gamma": 120.0}}}, "ground_state": {"method": "r²SCAN", "program": "dft", "energy_above_hull_meV_per_atom": 0, "magnetic_order": "antiferromagnetic"}, "run_times": {"this_property": ["The learned potential PET-OMat, first guess at the structure, which DFT may not use (18 atoms): 8 s on 4 vCPUs (AMD EPYC).", "The learned potential PET-OMat, screening and relaxations of candidate slabs, 3 runs (at most 96 atoms): from 53 s (1 face) to 2.4 min (8 faces) on 16 vCPUs, summing to 4.3 min.", "r²SCAN relaxation in a fixed cell, 3 runs (spin-polarised, cell with vacuum): from 24 s (18 atoms, 64 k-points, 4 steps) to 3.4 min (54 atoms, 24 k-points, 6 steps) on 16 vCPUs (AMD EPYC), summing to 6.5 min.", "r²SCAN single point, 6 runs (spin-polarised): from 34 s (18 atoms, 720 k-points) to 4.3 min (18 atoms, 912 k-points) on 16 vCPUs, summing to 15 min.", "Together these used 7.0 vCPU-hours.", "These runs were for 3 cuts of its faces together."]}}